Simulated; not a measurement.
{"property": "binding of a point defect to a dislocation", "host": "GaN", "host_structure": "wurtzite", "dislocation": "threading mixed (a+c) dislocation", "burgers_vector": "1/3⟨11-23⟩, 6.08 Å long", "line": "[0001]", "glide_plane": "{1-100}", "form": "a bonding from a further search, split or spread over 8 Å", "defect": "interstitial Ni", "series": ["Interstitials at the threading mixed (a+c) dislocation in GaN, by defect", "Interstitial Ni at the dislocations of GaN, by dislocation"], "definition": "The defect's energy in the perfect crystal less that at its best place found at the core, each over the same cell without it, so that a positive value means attraction. The defect is defined by the atoms added and removed, and may take any shape. The main value has the Fermi level at the middle of each method's own gap, and on each side the charge that HSE06 makes stable there, among those found. The cores' own bands keep their filling.", "cell": "A periodic cell of 672 atoms, 10.4 Å long along the line, has two straight dislocations of opposite sign. Each lies 17 Å from the nearest other, and the cell was strained to cancel its mean stress, except along the line. One dislocation takes the defect.", "method": "Plane-wave PAW DFT in our DFT code, at 0 K, with no vibrations or spin–orbit coupling. Every run has a cutoff of 330 eV (the middle of its fade, and below the program's default for many elements) and Gaussian smearing of 0.01 eV. r²SCAN relaxed the structures, at its own lattice. The values in HSE06 and a dielectric-dependent r²SCAN hybrid (18.4% exact exchange, which is 1/ε∞ in r²SCAN) are single points on those. Each supercell's energy follows our DFT code's search for lower electronic states, magnetic ones included. The reference is a perfect supercell of 672 atoms with the same length along the line. Forces are under 0.02 eV/Å, at the k-point (¼, ¼, ¼). Charged cells have Kumagai and Oba's correction, with r²SCAN's static permittivity (a mean of 9.9), and the two cells are aligned by the potential at the atoms farthest from the cores. A charge counts only where our own test finds its carriers bound to the defect, and not spread through the cell or along a core. A carrier that only a hybrid's own relaxation would trap is missed.", "search": "At the core the learned potential PET-OMat made 96 relaxations, from unlike hollows and other places and from random leaps. At each charge of the main search another learned potential relaxed 76 starts. In 304 more in all, the interstitial had changed places with a near atom. DFT relaxed 30 structures: the lowest of those, and at other charges its own lowest. The perfect crystal was searched likewise, with 4 in DFT.", "known_errors": "This kind of calculation missed its small check against measurements. In Si, r²SCAN binds neutral O 44% and neutral B 90% more strongly than measured, and neutral Au 53% more weakly, though measurements average over sites. A weaker check of sites, mostly against images of nitride alloys, passed with 9 of 10: in eight cases in GaN, AlN and diamond (four from one experiment) r²SCAN puts the solute on the observed side of the core, as its size alone would, and in GaN it picks the dislocation that gathers more Al, but not the one that gathers more Mg. Binding energies in other hosts, and the charge levels, are unchecked. In 15 repeats, a cell with 1.8 times the atoms changed r²SCAN's binding by 0.025 eV (3%) on average, and by up to 0.08 eV (20%) for a charged dopant in GaAs. In 5, a longer line changed it by 0.016 eV (1%) on average. In 29 random cases, two searches from different seeds, one twice as wide and neither with exchanges of atoms, gave main values within 0.05 eV in 25. For a vacancy and an interstitial in SiC they differed by 0.6 and 0.7 eV (19 and 66%). In 6 cases the energy at some charge differed by over 0.1 eV, so the other charges and the levels are less sure. On 67 bindings in 14 semiconductors, r²SCAN in VASP differed by 0.024 eV (2%) on average, and at most by 0.18 eV (43%), for Cu in InP. That leaves out five in which VASP ended in another spin state, and those in which it gave no value. In 58 tests of r²SCAN, PBEsol and RPBE on small cells, these settings gave forces within 0.5% of those at 600 eV with the default cores.", "doubts": ["Some of these results are doubtful; see the notes after them."], "charge": {"at_the_core": 0, "in_the_perfect_crystal": 1}, "binding_energy_eV": {"r²SCAN": 4.43, "HSE06": 4.08, "dielectric-dependent r²SCAN hybrid": 4.31}, "by_charge": {"+2": {"r²SCAN at the core": "3 N at 1.82–1.96 Å, 2.0 μB", "r²SCAN in the perfect crystal": "6 N + 3 Ga at 2.08–2.34 Å, 2.0 μB", "binding_eV": {"r²SCAN": 4.24, "HSE06": 3.86}}, "+1": {"r²SCAN at the core": "3 N at 1.92–1.94 Å, 1.0 μB", "r²SCAN in the perfect crystal": "3 N + 2 Ga at 1.84–2.24 Å, 1.0 μB", "binding_eV": {"r²SCAN": 4.36, "HSE06": 4.03}}, "0": {"r²SCAN at the core": "3 N at 1.89–2.04 Å, 0.0 μB", "r²SCAN in the perfect crystal": "3 N + 3 Ga at 1.88–2.33 Å, 0.0 μB", "binding_eV": {"r²SCAN": 4.74, "HSE06": 4.82}}, "−1": {"r²SCAN at the core": "2 N at 1.76–1.82 Å, 1.0 μB", "r²SCAN in the perfect crystal": "not calculated"}, "−2": {"r²SCAN at the core": "2 N at 1.79–1.87 Å, 0.0 μB, but not stable while the clean core is neutral, so the core itself may hold these carriers", "r²SCAN in the perfect crystal": "not calculated"}}, "charge_levels": {"about": "Transitions between the charges that count, in eV above the perfect crystal's valence edge, so with no shallow, hydrogen-like ones. HSE06 has only the charges that r²SCAN makes stable, or nearly so, in or near its gap, at the core or in the crystal. The core's are given only within the window in which the clean core stays neutral, as judged by the clean array's bands and by opening or forming a bond to trap two carriers, with like trials of one.", "r²SCAN": {"crystal's_gap": 2.37, "in_the_perfect_crystal": {"+2/+1": 0.76, "+1/0": 1.49}, "at_the_core": {"+2/+1": 0.64, "+1/0": 1.11}}, "HSE06": {"crystal's_gap": 3.21, "in_the_perfect_crystal": {"+2/+1": 1.3, "+1/0": 2.35}, "at_the_core": {"+2/+1": 1.13, "+1/0": 1.56, "0/−1": 2.59}}}, "by_place": {"about": "r²SCAN's binding at each unlike place that it relaxed, with the charge 0 there and in the perfect crystal.", "columns": ["x from the core's middle (Å)", "y", "the clean site's volume (% over the crystal's)", "nearest atoms", "binding (eV)"], "rows": [[1.1, -4.0, 9.5, "3 N at 1.89–2.04 Å", 4.74], [1.1, -4.0, 9.5, "3 N + 1 Ga at 1.88–2.24 Å", 4.54], [-0.2, -2.7, 8.3, "3 N at 1.86–1.98 Å", 4.41], [0.0, -3.2, 11.7, "2 N at 1.80–1.86 Å", 4.23], [-0.1, -3.9, 10.9, "3 N + 1 Ga at 1.90–2.23 Å", 4.21], [-0.2, -3.5, 11.7, "2 N at 1.77–1.83 Å", 4.11], [0.1, -2.8, 11.0, "3 N + 1 Ga at 1.90–2.30 Å", 4.08], [0.1, 3.1, -2.1, "2 N at 1.80–1.82 Å", 3.47]]}, "structures_in_r²SCAN": {"about": "Of the main states. Atoms are given in Å from the guest, with z along the line, and at the core y normal to {1-100}. The crystal's nearest neighbours are 1.95 Å apart. An interstitial's clean site is the six nearest atoms of the clean cell. A Löwdin charge depends on its basis, and suits only a comparison of the two places.", "clean_core": {"period_ang": 5.18, "in_5.18_ang_of_line": {"rings_of_3_4_5_or_7_atoms": {"4": 2}, "atoms_without_their_four_usual_neighbours": {"Ga bonded to 3 N": 2, "N bonded to 3 Ga": 2}}, "shortest_and_longest_bonds_ang": {"Ga–N": [1.84, 2.31]}, "least_and_greatest_bond_angle_deg": [81, 143]}, "at_the_core": {"ang_from_the_core's_middle": 4.1, "side": "away from the extra half-plane (stretched)", "clean_site's_Voronoi_volume_percent_over_the_crystal's": 9.5, "electron's_potential_energy_at_the_clean_site_over_the_far_atoms'_eV": -0.28, "nearest_atoms": "3 N at 1.89–2.04 Å", "host_atoms_that_moved_over_0.3_bonds": 5, "Lowdin_charge_e": 0.89, "moment_added_to_the_cell_muB": 0.0, "atoms": ["Ni 0.00 0.00 0.00", "N 1.51 1.12 0.22", "N -0.44 0.04 1.91", "N -0.65 -1.79 -0.71", "Ga -1.02 1.06 -1.87", "Ga 1.47 1.05 -1.68", "Ga 0.93 -2.79 0.12", "Ga 2.89 -0.10 0.65", "Ga -2.34 0.82 1.86", "Ga -0.64 -1.83 2.49", "N 2.65 -1.89 -0.23", "Ga -0.81 -1.82 -2.69", "Ga 1.20 0.91 3.07", "Ga 1.62 2.86 0.99", "N -2.94 1.01 -1.62"]}, "in_the_perfect_crystal": {"nearest_atoms": "3 N + 2 Ga at 1.84–2.24 Å", "host_atoms_that_moved_over_0.3_bonds": 0, "Lowdin_charge_e": 0.88, "moment_added_to_the_cell_muB": 1.0, "guest's_Hirshfeld_moment_muB": 0.73, "charge_correction_eV": 0.05, "atoms": ["Ni 0.00 0.00 0.00", "N 1.57 0.91 0.28", "N -0.15 -1.96 0.32", "N -1.77 0.85 0.32", "Ga 1.60 -1.13 1.09", "Ga -0.17 1.95 1.09", "Ga -1.84 -1.06 1.05", "Ga 1.53 0.88 -1.73", "Ga -0.13 -1.94 -1.69", "Ga -1.75 0.86 -1.69", "N 1.49 -1.00 -2.29", "N -0.12 1.79 -2.29", "N -1.73 -1.00 -2.28", "N 1.49 -1.00 2.98", "N -0.12 1.80 2.98"]}}, "notes_on_the_results": {"doubts": ["Atoms over two bonds from the defect moved by up to 0.9 Å, so the core has shifted or been rebuilt, and the value holds for one defect in each 10 Å of line."]}, "run_times": ["r²SCAN relaxation of the host alone in the dipole's cell, with a search for lower electronic states, in our DFT code (672 atoms): 1,044 s on 32 vCPUs (AMD EPYC).", "a search of a defect's sites and shapes, with the learned potential PET-OMat, 2 runs (672 atoms): 323 to 403 s each on 16 vCPUs (AMD EPYC).", "r²SCAN relaxation of the defect in the dipole's cell, with a search for lower electronic states, in our DFT code, 25 runs (673 atoms): 1,450 to 6,752 s each on 32 vCPUs (AMD EPYC, Intel Xeon).", "relaxations with a learned potential, and not DFT, 17 runs (673 atoms): 9 to 32 s each on one shared H100.", "r²SCAN relaxation of the defect in the dipole's cell, with a search for lower electronic states, in our DFT code, 5 runs (673 atoms): 90 to 243 s each on one H100.", "r²SCAN relaxation of the host after the guest has left, in the dipole's cell, with a search for lower electronic states, in our DFT code, 9 runs (672 atoms): 47 to 56 s each on one H100.", "HSE06 single point of the defect in the dipole's cell, with a search for lower electronic states, in our DFT code, 5 runs (673 atoms): 156 to 340 s each on one H100.", "HSE06 single point of the host alone in the dipole's cell, with a search for lower electronic states, in our DFT code (672 atoms): 86 s on one H100.", "r²SCAN relaxation of carriers that the clean core traps, in the dipole's cell, with a search for lower electronic states, in our DFT code, 10 runs (672 atoms): 954 to 6,471 s each on 32 vCPUs (AMD EPYC, Intel Xeon).", "r²SCAN relaxation of the host after the guest has left, in the dipole's cell, with a search for lower electronic states, in our DFT code (672 atoms): 1,127 s on 32 vCPUs (AMD EPYC).", "HSE06 single point of carriers that the clean core traps, in the dipole's cell, with a search for lower electronic states, in our DFT code, which lacked memory, which ended unfinished: 1,293 s on 60 vCPUs (Intel Xeon).", "HSE06 single point of carriers that the clean core traps, in the dipole's cell, with a search for lower electronic states, in our DFT code (672 atoms): 4,823 s on 32 vCPUs (Intel Xeon).", "dielectric-dependent r²SCAN hybrid single point of the defect in the dipole's cell, with a search for lower electronic states, in our DFT code (673 atoms): 800 s on one H100.", "dielectric-dependent r²SCAN hybrid single point of the host alone in the dipole's cell, with a search for lower electronic states, in our DFT code (672 atoms): 103 s on one H200.", "r²SCAN relaxation of the host alone in the perfect supercell, with a search for lower electronic states, in our DFT code (672 atoms): 531 s on 32 vCPUs (AMD EPYC).", "r²SCAN relaxation of the defect in the perfect supercell, with a search for lower electronic states, in our DFT code, 4 runs (673 atoms): 1,841 to 3,008 s each on 32 vCPUs (AMD EPYC, Intel Xeon).", "HSE06 single point of the defect in the perfect supercell, with a search for lower electronic states, in our DFT code, 3 runs (673 atoms): 93 to 207 s each on one H200.", "HSE06 single point of the host alone in the perfect supercell, with a search for lower electronic states, in our DFT code (672 atoms): 81 s on one H100.", "dielectric-dependent r²SCAN hybrid single point of the defect in the perfect supercell, with a search for lower electronic states, in our DFT code (673 atoms): 213 s on one H200.", "dielectric-dependent r²SCAN hybrid single point of the host alone in the perfect supercell, with a search for lower electronic states, in our DFT code (672 atoms): 99 s on one H200."]}